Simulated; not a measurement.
{"formula": "CdO", "space_group": "P6_3/mmc", "property": "spin–orbit splittings at the band edges", "method": {"name": "r²SCAN with spin–orbit coupling", "program": "dft", "known_error": "In our tests on 11 semiconductors with no atom heavier than tellurium, r²SCAN's split-off energies were typically 5% under the measured ones (in Carrier and Wei, arXiv:cond-mat/0403409), while its gaps are usually too narrow, and its spin splittings have had only one test against measurement (Sakano et al., arXiv:1205.3005)."}, "notes": ["The bands, and so the gap, were made self-consistent with spin–orbit coupling, with no atom moved.", "The crystal has an inversion, which with time reversal keeps every level twofold, so no band's spins are split.", "The remaining notes are on the crystal's structure and ground state.", "The gap of an oxide of Zn, Cd, In or tetravalent Sn in r²SCAN is often half the real one."], "structure": {"cell": {"a": 3.866, "c": 4.733}, "sites": [["Cd", "2c", "1/3", "2/3", 0.25], ["O", "2d", "1/3", "2/3", 0.75]], "relaxed_in": "r²SCAN", "starting_structure": "a calculated one from the Open Quantum Materials Database"}, "values": {"r²SCAN_gap_without_the_coupling_eV": 0.17, "r²SCAN_gap_with_the_coupling_eV": 0.17, "valence_top_at": "H", "conduction_bottom_at": "Γ", "valence_spin_splitting_meV": 0, "valence_spin_splitting_coefficient_α_eV_Å": 0, "conduction_spin_splitting_meV": 0, "conduction_spin_splitting_coefficient_α_eV_Å": 0}, "measured": ["Measured on CdO (Fm-3m): band gap 0.84 eV (100 K, thermoreflectance).", "Measured on CdO (Fm-3m): optical gap 2.3 eV (undoped).", "Measured on CdO (Fm-3m): optical gap 2.1 eV (mostly optical values, may exceed electronic gap)."], "ground_state": {"method": "r²SCAN", "program": "dft", "energy_above_hull_meV_per_atom": 48, "magnetic_order": "none"}, "notes_on_the_results": {"notes": ["Without the coupling, neither edge is a threefold level that lies clear of the other bands, so no split-off energy is given.", "The remaining notes are on the crystal's structure and ground state.", "The crystal lies 48 meV per atom above another structure of this formula, a measured one (COD 9006671) in space group Fm-3m."]}, "run_times": {"this_property": ["r²SCAN+SOC single point with band energies (4 atoms, 294 k-points, with a search for the band edges over many further k-points): 6 s on 4 vCPUs (AMD EPYC)."]}}